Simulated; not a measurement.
{"series": "Guests making the same hops into vacancies of amorphous TiB₂, in which only the guest changes", "guest": "Sn", "host": "amorphous TiB₂", "what": "One Sn atom on a site of Ti, hopping into a vacancy of that site's element beside it. A real glass needn't diffuse by vacancies, which can close up, above all when it's warm.", "method": "Plane-wave PAW DFT in our DFT code, in neutral cells at the host's own lattice, with a Gaussian smearing of 0.1 eV and no vibrational terms. r²SCAN relaxed the atoms to about 0.025 eV/Å, and ran climbing-image elastic bands to 0.06, at the one k-point (¼, ¼, ¼) and without the program's default test that a top has only one unstable direction. Its energies are single points with a search for lower electronic states, on a shifted 2×2×2 mesh, with a smooth cutoff centred on 510 eV, and are extrapolated to no smearing. PBEsol and RPBE have the same structures, scaled to the host's volume in that functional, with no relaxation or search of their own, so a very low barrier can come out negative. They start from r²SCAN's state, or for a foreign guest from V to Ni afresh, with a moment on it.", "search": "The learned potential PET-MAD-S 1.6 tried 24 random vacancies, each with up to three of its nearest like atoms. 24 stayed open at both ends of a hop with a barrier, and each took its easiest such hop. r²SCAN ran 12 of them for the host's own atom, and these are among those that it confirmed. So they aren't a fair sample of all its sites, and probably favour that atom over a guest. A guest starts from that atom's band. The potential also relaxed three bowed paths for it, and r²SCAN ran the lowest that went another way, if that was about as low. Other neighbours' hops, and the vacancy's way back round the guest, weren't tried.", "definitions": "The substitution energy is that of exchanging a host atom for the guest, with both elements as reservoirs. It and the binding count from any lower state to which the host relaxed once its atom was put back (host_settled_by_eV). A vacancy's formation energy is against its own element too. The binding is positive where the guest makes the vacancy cheaper to form. The barrier is the path's top over its start. The activation over the host's own atom is the guest's barrier, less that atom's on the same hop and less the binding. An element's reference is its crystal, relaxed in each functional: white (β) Sn; hexagonal close-packed Ti. A rate is (kT/h) exp(−barrier/kT), with that prefactor assumed, for a guest that is already at the start. It ignores the hop back, and so is no rate of diffusion. Neighbours lie within 0.45 Å of the sum of the two covalent radii. Charges and volumes are Bader's, and are null where the program warned of unstable basins at or beside the guest, and for Be, whose charges proved erratic. Moments are Hirshfeld's, and in a host that is otherwise no magnet a small one on the cell alone may be an artefact. atoms_near lists those within 3.6 Å of the guest, by their x, y and z from it in Å. band is at the one k-point, and gives each image's distance of the guest from its start in Å, and its energy in eV. Of the other bands, an unfinished one was usually stopped as too high, so its top is no saddle, and one to no well ends under 0.05 eV below its top. band's_warnings are the program's own codes. estimated_change_at_a_relaxed_volume_eV comes from the pressures and the bulk modulus, and isn't included in any value.", "lab_check": "This sort of host hasn't been checked. In metallic glasses, changes between guests in the main method's mean activation over the host's own atom missed those in measured activation energies of diffusion by 105% of their size.", "known_errors": "Sites differ, and one guest's barriers in one host scatter by a median 60% of their mean. A missed path leaves a barrier too high. Twice as many bowed paths from another seed moved 48 barriers by a mean of 0.000 eV (0.0% of their mean size). Going from the one k-point to the mesh moved 1309 barriers of voids and vacancies by a mean of 0.05 eV (5% of their mean size), and a 3×3×3 mesh then moved 16 voids' barriers by a mean of 0.02 eV (1% of their mean size). VASP's r²SCAN, on the same structures, differed from 23 barriers by a mean of 0.005 eV (0.5% of their mean size). The test of a top's order left 13 voids' barriers unchanged, 12 of them in metallic glasses. Three more, in trial cells of nitrides, gave no comparison, as the repeat found a lower start. No larger cell was tried.", "the_host": {"cells": "3 periodic cells with no surface, chosen from four or five for a low energy and no strong Bragg peak, though so small a cell can be partly ordered or demixed. Learned potentials quenched them from the melt (NEP89, under 1 GPa, at about 100 and 500 K/ps). The learned PET-MAD-S 1.6 annealed each briefly and kept whichever of 450 or more local disturbances, swaps of unlike atoms among them, lowered it, and r²SCAN relaxed it to about zero stress. Such a glass can still settle further, and a deposited film can be more porous, less pure or crystalline.", "atoms_in_a_cell": {"B": 80, "Ti": 40}, "in_r²SCAN_without_spin": {"density_g_cm3": 4.17, "one_cell's_rough_bulk_modulus_GPa": 210, "states_at_the_Fermi_level_per_eV_and_atom": 0.28, "mean_Bader_charges_e": {"B": -0.72, "Ti": 1.43}}}, "over_the_hops": {"on_Ti_sites": {"substitution_energy_eV": {"count": 4, "mean": {"r²SCAN": 4.35, "PBEsol": 4.13, "RPBE": 4.16}, "r²SCAN's_range": [3.57, 4.87], "r²SCAN's_standard_error": 0.28, "methods'_agreement_beyond_0.05_eV": {"on_each_member's_sign": {"agree": 4, "disagree": 0}, "on_each_pair's_order": {"agree": 6, "disagree": 0}}}, "binding_to_the_vacancy_eV": {"count": 4, "mean": {"r²SCAN": 0.48, "PBEsol": 0.39, "RPBE": 0.45}, "r²SCAN's_range": [0.01, 0.83], "r²SCAN's_standard_error": 0.17, "methods'_agreement_beyond_0.05_eV": {"on_each_member's_sign": {"agree": 3, "disagree": 0, "too_close_to_tell": 1}, "on_each_pair's_order": {"agree": 6, "disagree": 0}}}, "barrier_eV": {"count": 4, "mean": {"r²SCAN": 1.02, "PBEsol": 0.97, "RPBE": 0.96}, "r²SCAN's_range": [0.28, 1.48], "r²SCAN's_standard_error": 0.28, "methods'_agreement_beyond_0.05_eV": {"on_each_member's_sign": {"agree": 4, "disagree": 0}, "on_each_pair's_order": {"agree": 5, "disagree": 0, "too_close_to_tell": 1}}}, "activation_over_the_host's_own_atom_eV": {"count": 4, "mean": {"r²SCAN": -1.17, "PBEsol": -1.15, "RPBE": -1.15}, "r²SCAN's_range": [-2.51, -0.51], "r²SCAN's_standard_error": 0.45, "methods'_agreement_beyond_0.05_eV": {"on_each_member's_sign": {"agree": 4, "disagree": 0}, "on_each_pair's_order": {"agree": 5, "disagree": 0, "too_close_to_tell": 1}}}}}, "hops": [{"hop": 1, "cell": 2, "between_sites_of": "Ti", "doubts": ["Some of these results are doubtful; see the notes after them."], "barrier_eV": {"r²SCAN": 0.88, "PBEsol": 0.59, "RPBE": 0.82}, "end_over_start_eV": {"r²SCAN": 0.85, "PBEsol": 0.59, "RPBE": 0.8}, "substitution_energy_eV": {"r²SCAN": 4.6, "PBEsol": 4.45, "RPBE": 4.41}, "binding_to_the_vacancy_eV": {"r²SCAN": 0.01, "PBEsol": -0.01, "RPBE": 0.03}, "activation_over_the_host's_own_atom_eV": {"r²SCAN": -0.83, "PBEsol": -1.11, "RPBE": -0.84}, "barrier_of_the_host's_own_atom_eV": {"r²SCAN": 1.7, "PBEsol": 1.71, "RPBE": 1.64}, "vacancy's_formation_energy_with_no_guest_eV": {"r²SCAN": 2.41, "PBEsol": 2.81, "RPBE": 2.27}, "log10_of_the_hop's_rate_per_s": {"100 °C": {"r²SCAN": 1.0, "PBEsol": 4.9, "RPBE": 1.8, "spread": 3.9}, "400 °C": {"r²SCAN": 6.6, "PBEsol": 8.7, "RPBE": 7.0, "spread": 2.1}}, "in_r²SCAN": {"with_no_vacancy": {"distance_from_the_site_Å": 0.4, "neighbours": {"B": {"count": 6, "shortest_Å": 2.31, "mean_Å": 2.47}, "Ti": {"count": 7, "shortest_Å": 2.73, "mean_Å": 3.02}}, "charge_e": 0.47, "volume_Å³": 16.7, "moment_μB": 0.0, "cell's_moment_μB": 0.5}, "at_the_start": {"neighbours": {"B": {"count": 8, "shortest_Å": 2.27, "mean_Å": 2.5}, "Ti": {"count": 6, "shortest_Å": 2.83, "mean_Å": 3.06}}, "charge_e": 0.67, "volume_Å³": 17.0, "moment_μB": 0.0, "atoms_near": "B -1.54 1.33 -1.01; B 0.38 -2.21 0.98; B 1.38 1.11 1.69; B 2.44 0.12 0.59; B 1.99 -1.52 0.31; B -2.31 -0.41 -0.98; B -0.09 2.11 1.47; B -0.56 -1.36 2.20; Ti -1.92 -2.03 0.43; Ti 0.72 -2.32 -1.50; B -1.59 2.40 0.39; Ti -0.46 -0.08 -2.98; Ti 0.74 2.31 -1.85; B 2.56 1.73 -0.37; B 1.48 2.67 0.87; B -1.76 -1.80 -1.97; Ti -0.24 0.51 3.20; Ti 1.81 -1.10 2.58"}, "at_the_top": {"neighbours": {"B": {"count": 7, "shortest_Å": 2.21, "mean_Å": 2.49}, "Ti": {"count": 4, "shortest_Å": 2.69, "mean_Å": 2.91}}, "charge_e": 0.69, "volume_Å³": 16.4, "moment_μB": 0.0, "cell's_moment_μB": 0.5, "atoms_near": "B 1.01 -1.77 0.84; B 1.48 1.75 0.07; B -0.11 2.09 -1.20; B -1.75 1.78 -0.43; B -0.86 -2.21 1.16; B -0.12 0.87 -2.51; B -0.73 -0.78 -2.45; Ti -0.47 -2.43 -1.03; Ti -0.30 2.40 1.30; Ti 1.79 0.05 2.14; B -2.28 1.17 1.19; B -2.27 -1.70 0.27; B -2.32 -1.08 -1.43; B 2.86 0.71 0.20; B -2.93 0.36 -0.59; B 1.83 -2.53 -0.54; B 0.41 -1.98 2.58; Ti -0.96 0.33 3.26; B -3.34 -0.21 0.95"}, "moving_most_across_the_top": "B, 5.6 Å from the guest", "at_the_end": {"neighbours": {"B": {"count": 6, "shortest_Å": 2.21, "mean_Å": 2.46}, "Ti": {"count": 4, "shortest_Å": 2.68, "mean_Å": 2.91}}, "charge_e": 0.69, "volume_Å³": 16.4, "moment_μB": 0.0, "cell's_moment_μB": 0.4}, "jump_Å": 2.13, "neighbours_left_behind": 9, "other_atoms_that_moved_over_1_Å": [], "band": [[0.0, 0.0], [0.3, 0.18], [0.8, 0.67], [1.4, 0.86], [1.9, 0.85], [2.1, 0.92], [2.1, 0.96], [2.1, 0.95]], "moved_with_spin": false, "rise_in_the_cell's_pressure_from_start_to_top_GPa": -0.67, "estimated_change_at_a_relaxed_volume_eV": {"barrier": 0.0}}, "notes_on_the_results": {"doubts": ["The motion across the top is chiefly that of other atoms, so the barrier of the hopping atom's own step may differ.", "The end lies under 0.05 eV below the top, on the band or in the single points, so the guest may fall straight back."]}}, {"hop": 2, "cell": 2, "between_sites_of": "Ti", "doubts": ["Some of these results are doubtful; see the notes after them."], "barrier_eV": {"r²SCAN": 1.48, "PBEsol": 1.54, "RPBE": 1.39}, "end_over_start_eV": {"r²SCAN": 0.7, "PBEsol": 0.19, "RPBE": 0.58}, "substitution_energy_eV": {"r²SCAN": 3.57, "PBEsol": 3.27, "RPBE": 3.41}, "binding_to_the_vacancy_eV": {"r²SCAN": 0.83, "PBEsol": 0.64, "RPBE": 0.73}, "activation_over_the_host's_own_atom_eV": {"r²SCAN": -0.84, "PBEsol": -0.57, "RPBE": -0.84}, "barrier_of_the_host's_own_atom_eV": {"r²SCAN": 1.49, "PBEsol": 1.47, "RPBE": 1.5}, "vacancy's_formation_energy_with_no_guest_eV": {"r²SCAN": 3.32, "PBEsol": 3.61, "RPBE": 3.05}, "log10_of_the_hop's_rate_per_s": {"100 °C": {"r²SCAN": -7.0, "PBEsol": -7.9, "RPBE": -5.8, "spread": 2.1}, "400 °C": {"r²SCAN": 2.1, "PBEsol": 1.6, "RPBE": 2.8, "spread": 1.2}}, "in_r²SCAN": {"with_no_vacancy": {"distance_from_the_site_Å": 0.3, "neighbours": {"B": {"count": 4, "shortest_Å": 2.41, "mean_Å": 2.46}, "Ti": {"count": 6, "shortest_Å": 2.71, "mean_Å": 2.95}}, "charge_e": 0.32, "volume_Å³": 18.3, "moment_μB": 0.0, "cell's_moment_μB": 0.3}, "at_the_start": {"neighbours": {"B": {"count": 4, "shortest_Å": 2.39, "mean_Å": 2.42}, "Ti": {"count": 5, "shortest_Å": 2.68, "mean_Å": 2.91}}, "charge_e": 0.34, "volume_Å³": 18.8, "moment_μB": 0.0, "atoms_near": "B 2.24 0.74 -0.39; B 1.27 -0.34 2.00; B 1.07 -1.12 -1.89; B -0.85 2.24 0.62; Ti -1.37 -2.04 -1.05; Ti 1.46 2.00 1.31; B -2.58 -0.53 1.06; B 0.14 2.81 -0.64; Ti -0.73 -1.86 2.12; Ti -0.82 -0.09 -2.86; B 1.69 2.20 -1.11; B -2.38 1.63 0.94; B 0.96 -2.71 -1.41; Ti -1.98 2.08 -1.42; B 0.57 0.84 3.06; B -3.22 0.54 -0.19; B -2.79 -0.14 -1.81; B 3.30 0.46 1.03; B -2.44 0.53 2.50; B 1.50 -1.85 2.64"}, "at_the_top": {"neighbours": {"B": {"count": 6, "shortest_Å": 2.22, "mean_Å": 2.45}, "Ti": {"count": 3, "shortest_Å": 2.86, "mean_Å": 2.96}}, "charge_e": 0.6, "volume_Å³": 19.8, "moment_μB": 0.0, "atoms_near": "B -0.48 -1.10 -1.87; B 0.03 1.47 1.72; B -0.45 0.60 -2.27; B 0.09 -0.14 2.52; B 0.83 2.40 -0.62; B -0.40 -1.73 1.99; Ti -2.15 -0.15 1.88; B 2.24 1.57 -0.86; B 1.68 2.17 0.92; Ti -1.58 -2.52 0.16; B 0.64 -2.74 1.08; B 0.45 -2.47 -1.70; Ti -2.76 -0.28 -1.27; B 1.62 -2.76 -0.26; B -1.33 -0.46 -3.25"}, "moving_most_across_the_top": "the guest", "at_the_end": {"neighbours": {"B": {"count": 3, "shortest_Å": 2.39, "mean_Å": 2.46}, "Ti": {"count": 2, "shortest_Å": 3.09, "mean_Å": 3.12}}, "charge_e": 0.94, "volume_Å³": 17.7, "moment_μB": 0.0}, "jump_Å": 3.81, "neighbours_left_behind": 9, "other_atoms_that_moved_over_1_Å": ["B 1.4", "Ti 1.1"], "band": [[0.0, 0.0], [0.4, 0.24], [0.8, 0.53], [1.2, 0.89], [1.8, 1.35], [2.3, 1.52], [2.9, 1.29], [3.4, 0.98], [3.6, 0.85], [3.7, 0.8], [3.8, 0.74]], "moved_with_spin": false, "rise_in_the_cell's_pressure_from_start_to_top_GPa": 0.45, "estimated_change_at_a_relaxed_volume_eV": {"barrier": -0.02}}, "notes_on_the_results": {"doubts": ["At the start, a host atom lies over 1 Å from its place in the hop of the host's own atom.", "At the end, a host atom lies over 1 Å from its place in the hop of the host's own atom."]}}, {"hop": 3, "cell": 3, "between_sites_of": "Ti", "barrier_eV": {"r²SCAN": 1.45, "PBEsol": 1.47, "RPBE": 1.34}, "end_over_start_eV": {"r²SCAN": 0.58, "PBEsol": 0.29, "RPBE": 0.46}, "substitution_energy_eV": {"r²SCAN": 4.35, "PBEsol": 4.18, "RPBE": 4.16}, "binding_to_the_vacancy_eV": {"r²SCAN": 0.45, "PBEsol": 0.39, "RPBE": 0.43}, "activation_over_the_host's_own_atom_eV": {"r²SCAN": -0.51, "PBEsol": -0.43, "RPBE": -0.55}, "barrier_of_the_host's_own_atom_eV": {"r²SCAN": 1.51, "PBEsol": 1.51, "RPBE": 1.46}, "vacancy's_formation_energy_with_no_guest_eV": {"r²SCAN": 3.97, "PBEsol": 4.35, "RPBE": 3.72}, "log10_of_the_hop's_rate_per_s": {"100 °C": {"r²SCAN": -6.7, "PBEsol": -7.0, "RPBE": -5.2, "spread": 1.8}, "400 °C": {"r²SCAN": 2.3, "PBEsol": 2.1, "RPBE": 3.1, "spread": 1.0}}, "in_r²SCAN": {"with_no_vacancy": {"distance_from_the_site_Å": 0.3, "neighbours": {"B": {"count": 7, "shortest_Å": 2.36, "mean_Å": 2.41}, "Ti": {"count": 6, "shortest_Å": 2.81, "mean_Å": 3.07}}, "charge_e": 0.86, "volume_Å³": 15.3, "moment_μB": 0.0}, "at_the_start": {"neighbours": {"B": {"count": 7, "shortest_Å": 2.28, "mean_Å": 2.43}, "Ti": {"count": 5, "shortest_Å": 2.86, "mean_Å": 3.1}}, "charge_e": 0.86, "volume_Å³": 16.2, "moment_μB": 0.0, "atoms_near": "B 1.56 0.54 1.57; B 1.21 0.83 -1.86; B -2.14 0.69 -0.85; B -1.08 1.99 -0.82; B -2.25 -0.97 -0.47; B 0.95 -1.05 2.08; B 1.43 -0.96 -1.85; B -0.03 1.81 -2.18; Ti 1.54 -2.40 0.26; B -1.14 0.19 2.76; Ti -0.32 -2.40 -1.89; Ti -1.52 -2.05 1.72; Ti 3.02 0.49 -0.53; B -2.07 -0.73 -2.21; B -0.70 1.83 2.50; B 1.03 2.14 2.27; Ti -2.99 0.64 1.48; B -1.00 3.36 0.23; B -0.63 -3.52 0.08"}, "at_the_top": {"neighbours": {"B": {"count": 7, "shortest_Å": 2.18, "mean_Å": 2.4}, "Ti": {"count": 2, "shortest_Å": 2.81, "mean_Å": 2.99}}, "charge_e": 1.02, "volume_Å³": 16.3, "moment_μB": 0.0, "atoms_near": "B -1.83 0.62 -1.02; B 1.29 -1.18 1.31; B 0.66 -0.63 -2.08; B -0.64 0.32 -2.36; B 0.57 0.95 2.22; B -1.65 1.99 0.07; B -1.14 0.53 2.33; Ti 2.55 -0.91 -0.73; B -2.41 -0.91 -1.27; B 2.10 0.20 1.95; B 1.40 2.32 1.49; Ti -3.00 -0.58 0.88; B -1.64 -1.10 2.55; B 0.56 -2.52 1.99; B 1.04 -2.35 -2.02; B -2.40 1.67 1.59; Ti -1.43 2.50 -2.05; B 2.42 2.59 0.17; B 3.03 1.59 -1.02; B -2.59 -2.40 -0.64"}, "moving_most_across_the_top": "the guest", "at_the_end": {"neighbours": {"B": {"count": 6, "shortest_Å": 2.38, "mean_Å": 2.51}, "Ti": {"count": 4, "shortest_Å": 2.73, "mean_Å": 2.94}}, "charge_e": 0.64, "volume_Å³": 16.9, "moment_μB": 0.0}, "jump_Å": 2.42, "neighbours_left_behind": 9, "other_atoms_that_moved_over_1_Å": ["B 1.4", "B 1.1"], "band": [[0.0, 0.0], [0.1, 0.2], [0.7, 0.96], [1.4, 1.39], [2.0, 1.12], [2.3, 0.76], [2.4, 0.65], [2.4, 0.43]], "moved_with_spin": false, "rise_in_the_cell's_pressure_from_start_to_top_GPa": 0.74, "estimated_change_at_a_relaxed_volume_eV": {"barrier": -0.04}}, "notes_on_the_results": {"doubts": ["At the end, a host atom lies over 1 Å from its place in the hop of the host's own atom."]}}, {"hop": 4, "cell": 3, "between_sites_of": "Ti", "barrier_eV": {"r²SCAN": 0.28, "PBEsol": 0.29, "RPBE": 0.29}, "end_over_start_eV": {"r²SCAN": 0.15, "PBEsol": 0.13, "RPBE": 0.15}, "substitution_energy_eV": {"r²SCAN": 4.87, "PBEsol": 4.62, "RPBE": 4.69}, "binding_to_the_vacancy_eV": {"r²SCAN": 0.63, "PBEsol": 0.55, "RPBE": 0.61}, "activation_over_the_host's_own_atom_eV": {"r²SCAN": -2.51, "PBEsol": -2.51, "RPBE": -2.39}, "barrier_of_the_host's_own_atom_eV": {"r²SCAN": 2.16, "PBEsol": 2.25, "RPBE": 2.08}, "vacancy's_formation_energy_with_no_guest_eV": {"r²SCAN": 3.67, "PBEsol": 3.9, "RPBE": 3.43}, "log10_of_the_hop's_rate_per_s": {"100 °C": {"r²SCAN": 9.1, "PBEsol": 9.0, "RPBE": 8.9, "spread": 0.2}, "400 °C": {"r²SCAN": 11.0, "PBEsol": 11.0, "RPBE": 10.9, "spread": 0.1}}, "in_r²SCAN": {"with_no_vacancy": {"distance_from_the_site_Å": 0.1, "neighbours": {"B": {"count": 8, "shortest_Å": 2.32, "mean_Å": 2.43}, "Ti": {"count": 6, "shortest_Å": 2.75, "mean_Å": 2.95}}, "charge_e": 0.8, "volume_Å³": 15.0, "moment_μB": 0.0}, "at_the_start": {"neighbours": {"B": {"count": 6, "shortest_Å": 2.26, "mean_Å": 2.39}, "Ti": {"count": 5, "shortest_Å": 2.69, "mean_Å": 3.08}}, "charge_e": 0.84, "volume_Å³": 16.2, "moment_μB": 0.0, "atoms_near": "B 2.05 0.91 -0.29; B -1.72 1.27 -0.76; B -0.16 -1.61 1.60; B -1.87 1.02 1.11; B -1.51 -0.11 -2.01; B -0.67 -2.49 0.22; Ti 2.00 -0.42 1.75; B 0.10 -0.59 -2.68; Ti 0.38 1.92 -2.18; B -1.61 2.58 0.68; Ti -2.89 -1.14 0.25; B 1.14 -1.91 -2.21; B 1.69 2.64 -0.25; B 0.74 -2.93 -0.88; Ti -1.11 -0.15 3.10; Ti -1.15 -2.42 -2.04; Ti 2.31 0.00 -2.57"}, "at_the_top": {"neighbours": {"B": {"count": 6, "shortest_Å": 2.19, "mean_Å": 2.4}, "Ti": {"count": 3, "shortest_Å": 2.61, "mean_Å": 2.9}}, "charge_e": 0.89, "volume_Å³": 16.1, "moment_μB": 0.0, "atoms_near": "B -2.18 -0.11 0.20; B 1.84 -0.27 -1.27; B -1.92 1.53 -0.11; B 1.50 1.55 -1.21; B 0.91 -0.12 2.31; B -1.95 -0.01 -1.62; Ti 1.80 -1.74 0.73; B -0.49 -2.68 0.63; B -0.82 2.76 -0.20; Ti -1.40 -1.31 2.23; B 1.71 1.38 1.97; B 0.25 2.57 -1.56; Ti 0.14 0.75 -3.06; B -0.72 0.79 3.22; Ti 3.31 1.17 0.03; B -1.67 -1.26 -2.84; B 2.59 0.84 -2.32"}, "moving_most_across_the_top": "the guest", "at_the_end": {"neighbours": {"B": {"count": 7, "shortest_Å": 2.34, "mean_Å": 2.39}, "Ti": {"count": 5, "shortest_Å": 2.72, "mean_Å": 3.1}}, "charge_e": 0.95, "volume_Å³": 15.6, "moment_μB": 0.0}, "jump_Å": 2.07, "neighbours_left_behind": 6, "other_atoms_that_moved_over_1_Å": [], "band": [[0.0, 0.0], [0.3, 0.04], [0.7, 0.11], [1.1, 0.24], [1.5, 0.3], [1.8, 0.24], [2.1, 0.18]], "moved_with_spin": false, "rise_in_the_cell's_pressure_from_start_to_top_GPa": -0.07, "estimated_change_at_a_relaxed_volume_eV": {"barrier": 0.0}}}], "run_times": ["r²SCAN relaxations and elastic bands in our DFT code, for a hop into a vacancy, 4 runs (119 atoms): 24 to 36 s each on one H200.", "searches for lower electronic states, and single points in r²SCAN, PBEsol and RPBE, in our DFT code, 6 runs (119 to 120 atoms): 23 to 74 s each on one H200.", "a search for paths on the learned potential PET-MAD-S 1.6, 4 runs (119 atoms): 616 to 847 s each on 4 vCPUs (AMD EPYC, Intel Xeon).", "r²SCAN relaxations and elastic bands in our DFT code, for a hop into a vacancy, 4 runs (119 atoms): 20 to 73 s each on one H100.", "searches for lower electronic states, and single points in r²SCAN, PBEsol and RPBE, in our DFT code, 9 runs (119 to 120 atoms): 23 to 83 s each on one H100.", "r²SCAN relaxations in our DFT code, of a guest on the host's site, 4 runs (120 atoms): 55 to 103 s each on 8 vCPUs (AMD EPYC 9755).", "r²SCAN relaxation of an element's crystal in our DFT code, 2 runs (2 atoms): 12 to 33 s each on 8 vCPUs (AMD EPYC).", "PBEsol relaxation of an element's crystal in our DFT code, 2 runs (2 atoms): 8 to 26 s each on 8 vCPUs (AMD EPYC).", "RPBE relaxation of an element's crystal in our DFT code, 2 runs (2 atoms): 8 to 28 s each on 8 vCPUs (AMD EPYC)."]}